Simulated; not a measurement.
{"property": "adsorption energy", "adsorbate": "N2", "adsorbate_name": "nitrogen", "adsorbate_formula": "N2", "surface": "bare Al(111)", "series": ["Adsorption of light diatomic gases on bare Al(111), changing the molecule", "Adsorption of N2 on the close-packed faces of bare metals, changing the metal"], "definition": "The energy of the slab with one adsorbate, less those of the relaxed clean slab and the free adsorbate, so that a negative one means binding. It has no zero-point, thermal or spin–orbit term.", "method": "Plane-wave PAW DFT, with a dipole correction and Gaussian smearing of 0.2 eV, extrapolated to none. r²SCAN+rVV10 relaxed the slabs at a cutoff of 570 eV with a shifted 2×2 mesh, and their energies are single points with a Γ-centred 3×3 mesh. rev-vdW-DF2 and vdW-DF2 each relaxed the lowest structure and its references again, with no search of its own (so a looser form may be lower in it) and with the slab scaled to its own lattice, at 510 eV (570 for vdW-DF2). The free adsorbate is in a box, at Γ with 0.01 eV of smearing. The DFT code's cutoffs are the middle of a smooth edge, and its single points have its search for lower electronic states. The slab's runs have no spin.", "slab": "The slab was cut from the bulk crystal, with 4 atomic layers. The lowest 2 are held at the bulk's places. Its cell has 64 Al, and one adsorbate on one side, which is 0.91 per nm².", "search": "The learned potential PET-MAD with D3 and another learned potential proposed poses from 208 starts and 24 further moves. DFT took a few steps in 10 trials, and went on to relax 5. The search was for the whole molecule, and didn't look for its reactions, whose products may lie much lower. Starts were put in contact, so a barrier may lie between the gas and a structure here.", "known_errors": "Against 16 measured energies of NH₃ and small organic molecules on Cu, Ag, Au and Pt, r²SCAN+rVV10 failed our check. It missed them by 0.22 eV on average (31% of their mean), always binding too strongly, and changes between like cases by 0.22 eV (42%). The other methods' errors in the energies were 11% in rev-vdW-DF2, 34% in vdW-DF2 and 55% in RPBE (4 cases). Against the RPA on its own structures, on Cu, Ru, Mo and TiN, r²SCAN+rVV10 bound molecules more strongly by 0.42 eV on average (44%, in 38 cases), and atoms and radicals by 0.45 eV (12%, in 17). rev-vdW-DF2 did so by 21% and 13%. In 70 random cases, two searches that were at least as thorough as this one differed by over 0.05 eV in five (by up to 1.2 eV, or about 50%), and in a sixth only one of them found a minimum with the molecule whole. So a lower structure is missed in a few per cent or more. In 25 cases, 1.3 to 2 times the area moved the energy by 0.02 eV on average (1%), and 0.19 at most. On ten metallic faces two more held layers moved CO's and O's energies by 0.06 eV on average (2%), and by 0.13 at most.", "adsorption_energy_eV": {"r²SCAN+rVV10": -0.08, "rev-vdW-DF2": -0.08, "vdW-DF2": -0.1}, "agreement": "The 3 functionals agree on the sign. They span 0.02 eV, or 25% of r²SCAN+rVV10's value.", "in_r²SCAN+rVV10": {"geometry": {"about": "A bond here is a distance within 0.4 Å of the sum of two covalent radii, or 0.3 Å with H.", "binding": "No atom of it is within bonding distance of the surface, and it has no ordinary hydrogen bond.", "pair_that_comes_nearest_to_a_bond_ang": {"adsorbate N to surface Al": 3.89}, "height_of_its_lowest_N_over_the_outermost_Al_ang": 3.78, "its_most_changed_bonds_free_and_adsorbed_ang": {"N–N": [[1.092, 1.093]]}, "largest_move_in_the_slab_but_for_H_ang": {"Al": 0.02}, "shortest_distance_to_its_periodic_images_ang": 10.19}, "parts_of_the_energy_eV": {"straining_the_slab": 0.0, "straining_the_adsorbate": 0.0, "joining_the_two_in_those_shapes": -0.08}, "rVV10's_term_within_the_whole_eV": -0.06, "bader_charges_e": {"warning": "Some basins in these runs were ill defined or lay off the nuclei, so these charges are less sure than usual.", "net_on_the_adsorbate's_atoms": -0.02}, "dipole_of_the_free_adsorbate_debye": 0.0, "work_function_clean_and_covered_eV": [4.17, 4.15], "vibrations": {"about": "Harmonic and unscaled. The slab is fixed. Modes against the surface are rough, and those under 100 cm⁻¹ aren't listed.", "free_per_cm": [2430], "adsorbed_per_cm": [2420], "change_of_zero_point_energy_on_adsorption_eV": 0.0}, "other_relaxed_structures": [{"binding": "It is split into 2 × N (bonded to the surface's Al). Within the adsorbate 1 N–N bond opened.", "energy_from_the_same_zero_eV": 0.44}], "structure": {"about": "In Å, from the slab's nearest atom, with z along the outward normal.", "cell_ang": [[11.281, 0.0, 0.0], [-5.641, 9.77, 0.0], [0.0, 0.0, 24.0]], "adsorbate": ["N -0.24 -0.81 3.80", "N -0.76 -1.77 3.82"], "nearest_atoms_of_the_slab": ["Al 0.00 0.00 0.00", "Al -1.41 -2.45 0.00", "Al 1.41 -2.44 0.01", "Al -2.82 0.00 0.02", "Al 2.82 0.00 0.02", "Al 0.00 -4.89 0.02", "Al -1.41 2.44 0.02", "Al -4.23 -2.44 0.02", "Al 1.41 2.44 0.01", "Al -2.82 -4.89 0.01"]}}, "as_the_other_functionals_relaxed_it": {"rev-vdW-DF2": {"lattice_longer_by_percent": 1.3, "distance_from_its_N_to_Al_ang": 3.97}, "vdW-DF2": {"lattice_longer_by_percent": 2.6, "distance_from_its_N_to_Al_ang": 3.84}}, "orbital_levels_from_the_vacuum_eV": {"about": "An empty level within 1.2 eV of the vacuum is left out.", "r²SCAN+rVV10": {"free_adsorbate": {"highest_filled": -10.7, "lowest_empty": -1.54}}}, "runs_below": "They are those on the slab with its adsorbate, and any that ran out of memory. The references' had like inputs, and are left out with their warnings. The first steps were stopped after six on purpose, which the DFT code can call a failure.", "run_times": ["relaxations with a learned potential, and not DFT (66 atoms): 5 s on one shared H100.", "search for poses with the learned potential PET-MAD-S 1.6.0 and D3 (66 atoms): 375 s on 16 vCPUs (Intel Xeon).", "r²SCAN+rVV10 first steps from several poses in the DFT code, 3 runs (66 atoms): 201 to 393 s each on 8 vCPUs (AMD EPYC, Intel Xeon).", "r²SCAN+rVV10 relaxation, 3 runs (66 atoms): 32 to 54 s each on 8 vCPUs (Intel Xeon).", "r²SCAN+rVV10 forces at displaced structures, for vibrations, in the DFT code (66 atoms): 304 s on 8 vCPUs (Intel Xeon).", "r²SCAN+rVV10 single point, 5 runs (66 atoms): 40 to 98 s each on 8 vCPUs (AMD EPYC, Intel Xeon).", "rev-vdW-DF2 relaxation (66 atoms): 54 s on 8 vCPUs (AMD EPYC).", "rev-vdW-DF2 single point (66 atoms): 89 s on 8 vCPUs (Intel Xeon).", "vdW-DF2 relaxation (66 atoms): 561 s on 8 vCPUs (Intel Xeon).", "vdW-DF2 single point (66 atoms): 39 s on 8 vCPUs (AMD EPYC)."]}